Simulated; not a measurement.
{"formula": "W2Co5Rh", "space_group": "Amm2", "property": "magnetic moments under pressure", "method": {"name": "r²SCAN, from cells of slightly less and more volume with the shape and atoms relaxed, at 0 K", "program": "dft", "known_error": "In our tests of r²SCAN on three strongly magnetic metals, the net moment's fall with pressure was within 12% of the measured one in two of them, but three times too small in YFe₂, and in 29 crystals whose d ln m/d ln V was 1 or more, another meta-GGA found no magnetic order in half, and typically differed by a factor of two in the rest."}, "notes": ["The values leave out spin–orbit coupling.", "The remaining notes are on the crystal's structure and ground state.", "r²SCAN puts the magnetic metals Cr, Fe and Co too low in energy beside many of their compounds, so one that has been made can seem unstable, most of all where that element is among its competing phases.", "r²SCAN can give a metal moments that are too large, or that the real one lacks, and can choose the wrong order."], "values": {"log_moment_slope_with_log_volume": 2.82, "hydrostatic_bulk_modulus_GPa": 251}, "structure": {"cell": {"a": 4.174, "b": 5.22, "c": 8.832}, "sites": [["W", "2a", 0, 0, 0], ["W", "2b", 0.5, 0, 0.3287], ["Co", "2a", 0, 0, 0.4997], ["Co", "4d", 0, 0.2471, 0.2414], ["Co", "4e", 0.5, 0.2464, 0.5796], ["Rh", "2b", 0.5, 0, 0.8228]], "relaxed_in": "r²SCAN", "starting_structure": "a calculated one from the Open Quantum Materials Database"}, "ground_state": {"method": "r²SCAN", "program": "dft", "energy_above_hull_meV_per_atom": 96, "magnetic_order": "antiferromagnetic"}, "notes_on_the_results": {"notes": ["With 2% less and more volume (steps of 0.02 in ln V), and the shape and atoms relaxed, in the same magnetic order, the pressure changes by +5.24 and −4.78 GPa, which is a bulk modulus of 251 GPa. Each 1% of volume changes a by 0.36%, b by 0.37% and c by 0.27%.", "The integral of the spin density's size, which is 0.90 μB per atom, changes by −5.83% when squeezed and by +5.44% when stretched, so d ln m/d ln V is 2.82."]}, "run_times": {"this_property": ["r²SCAN relaxation in a fixed cell, 6 runs (16 atoms, 448 k-points, spin-polarised): from 66 s (3 steps) to 3.1 min (4 steps) on 16 vCPUs (Intel Xeon), summing to 12 min."]}}